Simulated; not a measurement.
{"formula": "Sr2GaSnBi", "space_group": "Pmmn", "property": "Mössbauer parameters", "of": {"nucleus": "119Sn"}, "method": {"name": "r²SCAN+rVV10", "program": "dft", "known_error": "In our tests its isomer shifts missed 27 measured ones by 0.12 mm/s on average, and its splittings were typically a quarter off, and too large for tin(II)."}, "notes": ["The parameters are for atoms at rest. Velocities are for the γ ray of 23.87 keV. The splitting has the sign of eQVzz, for the excited level's tabulated quadrupole moment Q of −132 mb (Stone, IAEA, INDC(NDS)-0833, 2021).", "The isomer shift is against CaSnO₃ or SnO₂, from the density at the nucleus by a straight line that is fitted to the measured shifts of 27 sites. How well it ranks similar crystals hasn't been tested.", "Spin–orbit coupling is left out, which can move the gradients at and beside Sn and Bi. In our tests it moved some heavy elements' by next to nothing, and Bi's in Bi₂Se₃ by over half."], "values": {"sites": {"Sn": {"isomer_shift_mm_per_s": 2.05, "quadrupole_splitting_mm_per_s": -0.74, "Vzz_1e21_V_per_m2": 8.86, "asymmetry": 0.24, "Vzz_axis": "along a"}}}, "structure": {"origin_choice": 2, "cell": {"a": 4.555, "b": 8.791, "c": 8.221}, "sites": [["Sr", "4e", 0.25, 0.4994, 0.237], ["Ga", "2a", 0.25, 0.25, 0.5855], ["Sn", "2b", 0.25, 0.75, 0.5884], ["Bi", "2a", 0.25, 0.25, 0.9175]], "relaxed_in": "r²SCAN+rVV10", "starting_structure": "a calculated one from the Alexandria database"}, "ground_state": {"method": "r²SCAN+rVV10", "program": "dft", "energy_above_hull_meV_per_atom": 67, "magnetic_order": "none"}, "notes_on_the_results": {"notes": ["By Löwdin's projections, Sn's valence shell holds 1.32 s and 2.94 p electrons, of which the p orbital along the axis of Vzz holds 0.85 electrons, and the two across it 1.04 each on average. These counts move charge from anions to cations, so they compare only between sites with like neighbours, and to about 0.03 electron. In our tests an imbalance of under 0.2 electron followed the gradient poorly. In a few test crystals an s electron was worth about +3.6 mm/s of shift, and a p electron −0.4.", "The remaining notes are on the crystal's structure and ground state.", "Spin–orbit coupling takes the ground state's density of states at the Fermi level from 0.20 to 0.25 per eV per atom."]}, "run_times": {"this_property": ["r²SCAN+rVV10 single point with electric field gradients, 2 runs (10 atoms): 20 s (600 k-points) and 37 s (1,274 k-points) on 16 vCPUs (AMD EPYC).", "r²SCAN+rVV10 single point (10 atoms, 270 k-points): 14 s on 16 vCPUs (AMD EPYC).", "Together these used 19 vCPU-minutes."]}}